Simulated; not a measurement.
{"formula": "LaZn2", "space_group": "P6_3/mmc", "property": "optical response and colour of a metal", "method": {"name": "r²SCAN", "program": "dft", "known_error": "In our tests on 21 metals, its reflectance near 633 nm missed the measured one by 4 percentage points in the median, but by 19 to 28 in copper, TiN and AuAl₂, and in an earlier test by 38 in VN."}, "notes": ["The spectrum is that of independent particles, without local fields or spin–orbit coupling. The free electrons' damping isn't calculated, but taken as 0.1 eV. The transitions between bands are smeared by 0.1 eV, and their lifetimes, which would smooth peaks and dips, are left out.", "A reflectance is a flat surface's at normal incidence, and the colour is that of its mirror reflection in daylight. They and ε are means over polarisations. The film is free-standing and has that mean ε, and the sunlight is AM1.5G. The sphere is far smaller than the wavelength, and a value for a range is a mean over photon energy.", "r²SCAN misplaces the f levels of La, so the transitions from or to them are unreliable.", "The lowest plasmon is taken as the first energy at which ε₁ rises through zero with an ε₂ under 2, or under 5 if that zero is sharp. The strongest peak of energy loss can lie far higher. Over 8 eV ε₁ often grazes zero, so the plasmon can be many eV wide, and another zero could have counted. Its energy hasn't been tested against measurement."], "caution": "The crystal's structure or ground state is in some doubt; see the notes after the results.", "values": {"unscreened_plasma_energy_of_free_electrons_eV": 3.7, "least_unscreened_plasma_energy_over_polarisations_eV": 3.34, "polarisation_of_plasmon_and_onset": "across c", "lowest_plasmon_eV": 12.05, "interband_onset_eV": null, "reflectance_percent": {"450 nm": 69, "550 nm": 73, "633 nm": 69, "650 nm": 68}, "permittivity_at_633_nm": {"ε1": -13, "ε2": 33}, "interband_ε2": {"0.5 eV": 57, "0.75 eV": 64, "1 eV": 51, "1.25 eV": 48, "1.5 eV": 39, "2 eV": 31, "3 eV": 7.9, "5 eV": 8.6}, "plasmonic_quality_−ε1/ε2_at_633_nm": 0.39, "colour_CIELAB": {"L*": 88, "a*": -4, "b*": 2, "C*": 4}, "sunlight_absorbed_by_an_opaque_piece_percent": 32, "daylight_through_a_10_nm_film_percent": 16, "width_of_hyperbolic_range_eV": 0.0, "absorption_of_a_small_sphere_in_water_um2_per_um3": {"400 to 700 nm": 15, "700 to 1350 nm": 3.3}, "mean_interband_ε2_from_800_to_2500_nm": 52}, "structure": {"cell": {"a": 5.769, "c": 8.674}, "sites": [["La", "4f", "1/3", "2/3", 0.0524], ["Zn", "2a", 0, 0, 0], ["Zn", "6h", 0.8414, 0.6828, 0.25]], "relaxed_in": "r²SCAN", "starting_structure": "a calculated one from the Alexandria database"}, "ground_state": {"method": "r²SCAN", "program": "dft", "energy_above_hull_meV_per_atom": 50, "magnetic_order": "none"}, "notes_on_the_results": {"notes": ["The free electrons' plasma energy is 3.70 eV (3.9 across c and 3.3 along c). The plasmon is given for light polarised across c, where the crystal conducts best. That polarisation's ε₁ first rises through zero at 0.57 eV, but with an ε₂ of 69 that is too damped to count as a plasmon. The lowest zero that is sharp, or has little loss, is the plasmon at 12.05 eV.", "Up to 8 eV, the mean ε₂ of the transitions between bands has a local peak of 8.8 at 4.8 eV. For light polarised across c, the ε₂ of the transitions between bands is already over 1 at 0.3 eV, the lowest energy that is looked at, so no onset is given. A clear window, in which it stays under 1 just above the plasmon, is looked for only where the plasmon lies under 5 eV.", "At 633 nm, depending on the polarisation, it reflects 70% across c and 66% along c, a contrast of 4 points.", "Between 0.5 and 5 eV, a small sphere of it in water absorbs with its most prominent peak at 3.76 eV, where its cross-section for each volume is 64 μm² per μm³ and ε is −2.8 + 6.2i for the polarisation that absorbs most. The sphere's plasmon needs ε₁ near −3.5 and a small ε₂.", "From 4.41 eV to 4.75 eV, ε₁ is negative for one polarisation and positive for another, and that is the widest of several such stretches. But to count as hyperbolic it has to be larger in size than ε₂ in both, and no such range is 0.05 eV wide. Within that stretch it comes nearest at 4.60 eV, where ε is −2.6 + 8.4i across c and 2.8 + 8.5i along c.", "The remaining notes are on the crystal's structure and ground state.", "The crystal lies 50 meV per atom above another structure of this formula, one from the Materials Project in space group Imma."]}, "run_times": {"this_property": ["r²SCAN single point with independent-particle optics (12 atoms, 320 k-points, 192 bands, k·p interpolation between the k-points): 3.1 min on 4 vCPUs (Intel Xeon)."]}}